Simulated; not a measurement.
{"formula": "Sr3Ni4Ir2As6", "space_group": "Immm", "property": "plasma frequency and Fermi velocity", "method": {"name": "r²SCAN", "program": "The DFT code and BoltzTraP2 26.3.1", "known_error": "In our tests on 28 metals, its plasma frequencies missed the measured ones by 13% in the median and were mostly too high, most of all in the magnets Fe and FeSn, at 1.7 and 2.6 times the measured."}, "notes": ["BoltzTraP2 interpolated the bands from 135 irreducible k-points. The sums over the Fermi surface are at 300 K, without spin–orbit coupling. The plasma frequency is Drude's, unscreened. All electrons are taken to have one mean free path λ, which isn't calculated. Correlations that make electrons heavier are left out."], "structure": {"cell": {"a": 4.119, "b": 11.144, "c": 12.488}, "sites": [["Sr", "2a", 0, 0, 0], ["Sr", "4i", 0, 0, 0.3292], ["Ni", "8l", 0, 0.2444, 0.1505], ["Ir", "4h", 0, 0.2546, 0.5], ["As", "4g", 0, 0.3618, 0], ["As", "8l", 0, 0.3477, 0.3198]], "relaxed_in": "r²SCAN", "starting_structure": "a calculated one, made by putting other elements into a structure from the Materials Project or the Crystallography Open Database and relaxing it with the learned potential PET-OMat"}, "values": {"plasma_frequency_eV": 3.4, "rms_fermi_velocity_1e5_m_per_s": 4.13, "resistivity_times_mean_free_path_1e-16_ohm_m2": 18.1, "lowest_plasma_frequency_eV": 2.53, "highest_plasma_frequency_eV": 4.56, "resistivity_times_mean_free_path_along_best_axis_1e-16_ohm_m2": 10.0, "resistivity_times_mean_free_path_along_worst_axis_1e-16_ohm_m2": 33.4}, "ground_state": {"method": "r²SCAN", "program": "dft", "energy_above_hull_meV_per_atom": 30, "magnetic_order": "none"}, "notes_on_the_results": {"notes": ["The plasma frequency is 4.56 eV along a, 2.75 along b and 2.53 along c, with a root mean square of 3.40. On their own k-mesh, these sums have 0.50 states per eV and atom at the Fermi level.", "The resistivity times λ is 10.0 × 10⁻¹⁶ Ω m² along a, 27.3 along b and 33.4 along c, with a harmonic mean of 18.1."]}, "run_times": {"this_property": ["r²SCAN single point with band energies, 3 runs (15 atoms, 160 k-points): from 11 s (bands at 60 k-points) to 42 s (bands at 320 k-points) on 16 vCPUs (AMD EPYC), summing to 74 s.", "BoltzTraP2, band interpolation and Boltzmann transport, 2 runs (15 atoms, 10 bands): 3 s (60 irreducible k-points) and 3 s (135 irreducible k-points) on 4 vCPUs (Intel Xeon).", "Together these used 20 vCPU-minutes."]}}